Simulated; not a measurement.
{"formula": "Y5P4Se", "space_group": "Immm", "property": "optical response and colour of a metal", "method": {"name": "r²SCAN", "program": "dft", "known_error": "In our tests on 21 metals, its reflectance near 633 nm missed the measured one by 4 percentage points in the median, but by 19 to 28 in copper, TiN and AuAl₂, and in an earlier test by 38 in VN."}, "notes": ["The spectrum is that of independent particles, without local fields or spin–orbit coupling. The free electrons' damping isn't calculated, but taken as 0.1 eV. The transitions between bands are smeared by 0.1 eV, and their lifetimes, which would smooth peaks and dips, are left out.", "A reflectance is a flat surface's at normal incidence, and the colour is that of its mirror reflection in daylight. They and ε are means over polarisations. The film is free-standing and has that mean ε, and the sunlight is AM1.5G. The sphere is far smaller than the wavelength, and a value for a range is a mean over photon energy.", "The lowest plasmon is taken as the first energy at which ε₁ rises through zero with an ε₂ under 2, or under 5 if that zero is sharp. The strongest peak of energy loss can lie far higher."], "values": {"unscreened_plasma_energy_of_free_electrons_eV": 3.4, "least_unscreened_plasma_energy_over_polarisations_eV": 2.94, "polarisation_of_plasmon_and_onset": "along b", "lowest_plasmon_eV": 1.15, "interband_onset_eV": null, "width_of_clear_window_above_plasmon_eV": 0.49, "reflectance_percent": {"450 nm": 34, "550 nm": 32, "633 nm": 31, "650 nm": 31}, "permittivity_at_633_nm": {"ε1": 9.7, "ε2": 5.7}, "interband_ε2": {"0.5 eV": 13, "0.75 eV": 2.5, "1 eV": 0.97, "1.25 eV": 0.56, "1.5 eV": 0.63, "2 eV": 5.8, "3 eV": 8.5, "5 eV": 8.7}, "colour_CIELAB": {"L*": 63, "a*": -1, "b*": -2, "C*": 2}, "sunlight_absorbed_by_an_opaque_piece_percent": 64, "daylight_through_a_10_nm_film_percent": 48, "width_of_hyperbolic_range_eV": 0.0, "absorption_of_a_small_sphere_in_water_um2_per_um3": {"400 to 700 nm": 9.7, "700 to 1350 nm": 11}, "mean_interband_ε2_from_800_to_2500_nm": 2.2}, "structure": {"cell": {"a": 4.024, "b": 5.688, "c": 20.175}, "sites": [["Y", "2a", 0, 0, 0], ["Y", "4i", 0, 0, 0.1994], ["Y", "4i", 0, 0, 0.3928], ["P", "4j", 0.5, 0, 0.0989], ["P", "4j", 0.5, 0, 0.2991], ["Se", "2d", 0.5, 0, 0.5]], "relaxed_in": "r²SCAN", "starting_structure": "a calculated one from the Alexandria database"}, "ground_state": {"method": "r²SCAN", "program": "dft", "energy_above_hull_meV_per_atom": 4, "magnetic_order": "none"}, "notes_on_the_results": {"notes": ["The free electrons' plasma energy is 3.40 eV (3.4 along a, 3.8 along b and 2.9 along c). The plasmon is given for light polarised along b, where the crystal conducts best. With the transitions between bands, the lowest plasmon lies at 1.15 eV, where that polarisation's ε₁ rises through zero and ε₂, with the free electrons' part, is 1.1. By axis, the lowest plasmons are: 1.14 eV along a, 1.15 eV along b and 1.16 eV along c.", "Up to 8 eV, the mean ε₂ of the transitions between bands has a local peak of 8.8 at 4.9 eV. For light polarised along b, the ε₂ of the transitions between bands is already over 1 at 0.3 eV, the lowest energy that is looked at, so no onset is given. But it falls under 1 higher up. Counting only energies below 5 eV, it stays there longest from 0.40 eV, and that stretch ends at 1.64 eV. It stays under 1 from the plasmon up to 1.64 eV, which is a clear window of 0.49 eV.", "At 633 nm, depending on the polarisation, it reflects 30% along a, 31% along b and 32% along c, a contrast of 2 points.", "Between 0.5 and 5 eV, a small sphere of it in water absorbs with its most prominent peak at 1.02 eV, where its cross-section for each volume is 56 μm² per μm³ and ε is −3.2 + 1.5i for the polarisation that absorbs most. The sphere's plasmon needs ε₁ near −3.5 and a small ε₂.", "From 6.49 eV to 6.70 eV, ε₁ is negative for one polarisation and positive for another. But to count as hyperbolic it has to be larger in size than ε₂ in both, and no such range is 0.05 eV wide. Within that stretch it comes nearest at 6.62 eV, where ε is −0.59 + 8.0i along a, 0.57 + 7.6i along b and 0.15 + 7.7i along c."]}, "run_times": {"this_property": ["r²SCAN single point with independent-particle optics (10 atoms, 336 k-points, 84-point k-mesh for the optics, 137 bands, k·p interpolation between the k-points): 1.7 min on 4 vCPUs (AMD EPYC)."]}}